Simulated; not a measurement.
{"material": "amorphous MgSiO₃ on GaAs", "family": "amorphous insulators on silicon, germanium and other cubic channels", "design": {"channel": "GaAs", "host": "Si", "guest": "Mg", "share": 0.5, "nitrogen": 0}, "what": "one cell of amorphous MgSiO₃", "formula": "Mg24O72Si24", "method": "Quenched from the melt with the learned potential PET-MAD, which also gave the vibrations, and relaxed with its cell in r²SCAN (our DFT code). The gap with vibrations is from one snapshot, so its difference from the gap at rest is noisy. A gap is at Γ. It passes over one filled level for every 20 anions, and up to as many empty ones that are spread over fewer than ten atoms. The optical permittivity is from r²SCAN in VASP.", "check_against_measurements": {"summary": "This method failed its check, against internal photoemission from one group on 12 channels and photoemission from seven groups on silicon. Between channels, a change in the insulator's conduction edge over the channel's valence edge was 0.68 eV off (root mean square), where 0.5 was allowed and predicting no change gives 0.70. A change of insulator was 0.69 eV off for electrons, against 0.64, and 0.87 for holes, against 0.92. Without silica, both were about twice as far off as predicting no change. Against internal photoemission, the conduction edges of insulators other than silica lay 0.5 eV too low on silicon, on average, and 0.5 eV too high on germanium. Barriers for holes were 0.7 eV too high on average, and Al₂O₃'s and HfO₂'s on silicon 0.9 to 2.3 eV too high. Nine of the alloy channels weren't compared, SiGe among them. The channel's gap, which the barrier for electrons subtracts, is unchecked, as are the density, the permittivity and the bonds.", "properties": {}}, "caveats": ["By our own rule, a cell is partly crystallised if its cations' strongest Bragg peak is over half a perfect crystal's. Glassy ones have 0.15 to 0.4 of it, and some lie between.", "The hybrid's gaps of these glasses can miss those of real films by about 2 eV either way. Silica's is 9.9 eV against a measured 8.9 (Afanas'ev and Stesmans, 2000)."], "quench_ps": 13.8, "partly_crystallised": false, "density_g_cm3": 2.564, "optical_permittivity_zz": 2.396, "gap_ev": {"r2scan": 4.551, "hse06": 5.648, "dielectric_dependent_pbe0": 8.056, "dielectric_dependent_pbe0_with_vibrations": 7.664}, "cations": {"Mg": {"anions_around": 4.625, "median_bond_angstrom": 2.024}, "Si": {"anions_around": 4.042, "median_bond_angstrom": 1.628}}, "largest_force_left_ev_angstrom": 0.045, "structure_from_learned_potential": {"lattice_angstrom": [[11.619, 0.0, 0.0], [0.0, 11.619, 0.0], [0.0, 0.0, 11.619]], "sites_fractional": [["Mg", 0.6463, 0.0847, 0.8714], ["O", 0.3751, 0.8397, 0.9712], ["Mg", 0.0123, 0.4482, 0.9394], ["O", 0.1718, 0.1891, 0.3725], ["O", 0.2415, 0.6083, 0.6079], ["O", 0.3091, 0.9619, 0.3489], ["O", 0.611, 0.5417, 0.506], ["Mg", 0.5979, 0.71, 0.4468], ["O", 0.496, 0.1633, 0.7949], ["Mg", 0.7875, 0.9257, 0.0831], ["O", 0.5471, 0.1314, 0.5785], ["Si", 0.8695, 0.1391, 0.4915], ["O", 0.3124, 0.4276, 0.0031], ["O", 0.9334, 0.7084, 0.2765], ["Si", 0.2409, 0.3052, 0.0268], ["O", 0.4891, 0.0362, 0.9621], ["O", 0.7349, 0.8046, 0.203], ["O", 0.631, 0.6592, 0.0568], ["O", 0.8966, 0.6085, 0.7341], ["O", 0.2717, 0.7976, 0.5098], ["O", 0.8819, 0.2362, 0.5909], ["O", 0.8372, 0.4468, 0.9068], ["O", 0.4433, 0.5584, 0.7976], ["O", 0.7507, 0.3157, 0.1464], ["O", 0.4447, 0.4157, 0.1882], ["Mg", 0.0173, 0.7058, 0.1294], ["Si", 0.6678, 0.4339, 0.4426], ["O", 0.5817, 0.3694, 0.3531], ["Mg", 0.0197, 0.9251, 0.2631], ["Mg", 0.6996, 0.3887, 0.9928], ["Si", 0.6986, 0.8721, 0.8154], ["Si", 0.0894, 0.6959, 0.9162], ["Si", 0.6814, 0.1975, 0.115], ["O", 0.1152, 0.3907, 0.075], ["O", 0.562, 0.8712, 0.107], ["O", 0.0568, 0.418, 0.7736], ["Si", 0.2444, 0.2631, 0.2876], ["Si", 0.2765, 0.9204, 0.2146], ["O", 0.0393, 0.5622, 0.4851], ["O", 0.981, 0.4414, 0.2533], ["O", 0.5419, 0.7085, 0.2775], ["Mg", 0.8527, 0.3355, 0.2778], ["Mg", 0.1353, 0.1569, 0.5351], ["O", 0.7386, 0.0767, 0.1522], ["Si", 0.4293, 0.4783, 0.0641], ["O", 0.5084, 0.3534, 0.6851], ["O", 0.7909, 0.4547, 0.383], ["O", 0.1571, 0.2435, 0.9321], ["Si", 0.6152, 0.0269, 0.5094], ["O", 0.945, 0.8888, 0.1166], ["Mg", 0.5259, 0.8393, 0.6758], ["O", 0.7591, 0.0507, 0.5177], ["O", 0.5556, 0.2073, 0.1896], ["O", 0.6639, 0.2143, 0.9784], ["Mg", 0.2833, 0.5597, 0.7654], ["Mg", 0.1922, 0.4819, 0.4618], ["Si", 0.8214, 0.7831, 0.3131], ["Si", 0.4515, 0.924, 0.0416], ["Mg", 0.5656, 0.6278, 0.8997], ["Mg", 0.1054, 0.7138, 0.5207], ["O", 0.2253, 0.0183, 0.5552], ["O", 0.1386, 0.197, 0.7213], ["Si", 0.3384, 0.6731, 0.5283], ["Mg", 0.9492, 0.9102, 0.5004], ["Mg", 0.9201, 0.5631, 0.3647], ["O", 0.2785, 0.3859, 0.7586], ["O", 0.203, 0.4016, 0.2958], ["O", 0.1363, 0.3578, 0.5741], ["O", 0.8652, 0.9157, 0.3475], ["O", 0.8454, 0.1864, 0.3632], ["O", 0.6014, 0.7718, 0.8136], ["O", 0.3842, 0.9923, 0.1518], ["O", 0.8159, 0.8228, 0.7554], ["O", 0.5931, 0.052, 0.3726], ["O", 0.1555, 0.972, 0.1754], ["O", 0.3302, 0.5974, 0.4111], ["O", 0.8322, 0.4205, 0.6813], ["O", 0.2504, 0.2364, 0.1504], ["Si", 0.805, 0.5127, 0.7886], ["Si", 0.9263, 0.748, 0.7249], ["O", 0.2879, 0.0727, 0.8438], ["Si", 0.5549, 0.2248, 0.6824], ["Si", 0.4038, 0.1273, 0.8947], ["Si", 0.1076, 0.4626, 0.1983], ["O", 0.1391, 0.5949, 0.1879], ["O", 0.2086, 0.6344, 0.8875], ["Si", 0.226, 0.9237, 0.4604], ["Si", 0.4973, 0.3135, 0.2626], ["O", 0.6852, 0.3286, 0.5359], ["O", 0.1265, 0.7859, 0.0167], ["O", 0.9863, 0.0698, 0.5079], ["O", 0.3998, 0.6086, 0.0933], ["O", 0.4648, 0.6979, 0.5809], ["O", 0.0342, 0.7673, 0.8094], ["O", 0.3725, 0.2407, 0.9653], ["O", 0.5793, 0.8946, 0.5281], ["O", 0.7627, 0.7201, 0.4183], ["Mg", 0.752, 0.0483, 0.3146], ["Mg", 0.072, 0.9439, 0.0228], ["O", 0.0677, 0.0382, 0.8887], ["O", 0.0994, 0.8753, 0.4127], ["Si", 0.1576, 0.3403, 0.7134], ["O", 0.5371, 0.4466, 0.9805], ["Mg", 0.2843, 0.7161, 0.0336], ["O", 0.2939, 0.7861, 0.2015], ["Mg", 0.5448, 0.5287, 0.6659], ["Mg", 0.4501, 0.075, 0.2917], ["Si", 0.772, 0.303, 0.6392], ["Mg", 0.3786, 0.6526, 0.2573], ["O", 0.6941, 0.2277, 0.7277], ["O", 0.6342, 0.9713, 0.7401], ["O", 0.9972, 0.6124, 0.9788], ["O", 0.6736, 0.5457, 0.7844], ["O", 0.732, 0.9421, 0.9307], ["Mg", 0.9928, 0.4755, 0.6242], ["Si", 0.1573, 0.1294, 0.8473], ["O", 0.387, 0.2448, 0.3224], ["Si", 0.6087, 0.746, 0.159], ["Mg", 0.4276, 0.3902, 0.8413], ["O", 0.9723, 0.7802, 0.5984]]}, "structure_after_r2scan": {"lattice_angstrom": [[11.67, -0.119, 0.066], [-0.119, 11.52, 0.06], [0.066, 0.06, 11.608]], "sites_fractional": [["Mg", 0.6472, 0.0872, 0.8686], ["O", 0.3725, 0.8332, 0.9743], ["Mg", 0.0119, 0.4479, 0.9375], ["O", 0.1669, 0.1888, 0.3713], ["O", 0.2374, 0.6129, 0.6134], ["O", 0.3094, 0.9663, 0.347], ["O", 0.6098, 0.5436, 0.5055], ["Mg", 0.5949, 0.7151, 0.4494], ["O", 0.4942, 0.1595, 0.7923], ["Mg", 0.7914, 0.929, 0.0809], ["O", 0.546, 0.132, 0.5765], ["Si", 0.8692, 0.139, 0.491], ["O", 0.315, 0.4267, 0.0028], ["O", 0.9277, 0.7068, 0.2782], ["Si", 0.2415, 0.303, 0.0256], ["O", 0.4876, 0.0324, 0.9589], ["O", 0.7344, 0.8087, 0.2048], ["O", 0.6368, 0.6575, 0.06], ["O", 0.8987, 0.6101, 0.7369], ["O", 0.2731, 0.7995, 0.5058], ["O", 0.8811, 0.2391, 0.5877], ["O", 0.8373, 0.4445, 0.9057], ["O", 0.4444, 0.56, 0.7996], ["O", 0.7483, 0.3175, 0.1464], ["O", 0.4456, 0.4144, 0.1887], ["Mg", 0.0114, 0.7066, 0.1297], ["Si", 0.6665, 0.4368, 0.4415], ["O", 0.5793, 0.3692, 0.3549], ["Mg", 0.0217, 0.9319, 0.2621], ["Mg", 0.6985, 0.3912, 0.9934], ["Si", 0.7031, 0.8746, 0.8144], ["Si", 0.0876, 0.6953, 0.9174], ["Si", 0.6794, 0.1978, 0.1149], ["O", 0.117, 0.389, 0.0724], ["O", 0.5618, 0.8683, 0.1045], ["O", 0.058, 0.4155, 0.7727], ["Si", 0.2438, 0.2619, 0.2861], ["Si", 0.2772, 0.92, 0.2146], ["O", 0.042, 0.5603, 0.4824], ["O", 0.9836, 0.4373, 0.2524], ["O", 0.542, 0.7085, 0.2791], ["Mg", 0.8498, 0.3358, 0.2764], ["Mg", 0.1342, 0.1576, 0.5356], ["O", 0.7379, 0.0777, 0.1516], ["Si", 0.4302, 0.4786, 0.0652], ["O", 0.508, 0.3538, 0.6848], ["O", 0.7884, 0.4588, 0.3782], ["O", 0.1581, 0.24, 0.9323], ["Si", 0.6138, 0.0271, 0.5095], ["O", 0.9464, 0.8897, 0.1175], ["Mg", 0.5278, 0.8372, 0.6803], ["O", 0.7567, 0.0511, 0.5177], ["O", 0.5541, 0.2057, 0.1915], ["O", 0.6605, 0.215, 0.9787], ["Mg", 0.2846, 0.5619, 0.7687], ["Mg", 0.1927, 0.4799, 0.4582], ["Si", 0.8197, 0.7858, 0.3148], ["Si", 0.4513, 0.9193, 0.041], ["Mg", 0.5688, 0.6261, 0.9024], ["Mg", 0.1066, 0.7141, 0.5188], ["O", 0.225, 0.0204, 0.5547], ["O", 0.1402, 0.1955, 0.721], ["Si", 0.3361, 0.6748, 0.5314], ["Mg", 0.9487, 0.9084, 0.4994], ["Mg", 0.9259, 0.5588, 0.3623], ["O", 0.2793, 0.3868, 0.7579], ["O", 0.2052, 0.4022, 0.2909], ["O", 0.1387, 0.3569, 0.5733], ["O", 0.8688, 0.9191, 0.3455], ["O", 0.8476, 0.1863, 0.3619], ["O", 0.6068, 0.7712, 0.8159], ["O", 0.387, 0.9898, 0.1502], ["O", 0.8208, 0.8267, 0.7551], ["O", 0.5936, 0.051, 0.3721], ["O", 0.1592, 0.9722, 0.1726], ["O", 0.3286, 0.5965, 0.4154], ["O", 0.833, 0.4221, 0.6802], ["O", 0.25, 0.2338, 0.1496], ["Si", 0.8054, 0.5122, 0.7884], ["Si", 0.9297, 0.7505, 0.7267], ["O", 0.2853, 0.069, 0.8455], ["Si", 0.5539, 0.225, 0.6805], ["Si", 0.4025, 0.124, 0.8939], ["Si", 0.1092, 0.4611, 0.1949], ["O", 0.1377, 0.5961, 0.1831], ["O", 0.2031, 0.6286, 0.891], ["Si", 0.2264, 0.9264, 0.4594], ["Si", 0.4964, 0.3124, 0.2639], ["O", 0.6857, 0.331, 0.5351], ["O", 0.126, 0.7849, 0.0177], ["O", 0.984, 0.0697, 0.5099], ["O", 0.4003, 0.6087, 0.0963], ["O", 0.4619, 0.6977, 0.5839], ["O", 0.036, 0.7703, 0.8116], ["O", 0.3725, 0.2388, 0.9633], ["O", 0.5755, 0.8937, 0.5296], ["O", 0.7583, 0.7324, 0.4252], ["Mg", 0.7524, 0.0474, 0.3142], ["Mg", 0.0748, 0.9428, 0.0219], ["O", 0.0631, 0.0361, 0.8871], ["O", 0.1006, 0.8773, 0.4111], ["Si", 0.1593, 0.3399, 0.7128], ["O", 0.5377, 0.4493, 0.981], ["Mg", 0.2777, 0.7091, 0.0415], ["O", 0.2919, 0.7843, 0.2072], ["Mg", 0.5453, 0.5301, 0.6669], ["Mg", 0.4525, 0.0727, 0.2903], ["Si", 0.7718, 0.3042, 0.637], ["Mg", 0.3804, 0.6528, 0.2607], ["O", 0.692, 0.2281, 0.7266], ["O", 0.6384, 0.9721, 0.738], ["O", 0.9915, 0.6124, 0.98], ["O", 0.6746, 0.5436, 0.785], ["O", 0.7348, 0.9461, 0.929], ["Mg", 0.996, 0.4735, 0.6237], ["Si", 0.1566, 0.1269, 0.8467], ["O", 0.3842, 0.2427, 0.3229], ["Si", 0.6107, 0.7457, 0.1601], ["Mg", 0.427, 0.3898, 0.8418], ["O", 0.9766, 0.7797, 0.599]]}, "run_times": ["r²SCAN and HSE06 on the channel's crystal in our DFT code (8 atoms): 46 s on 16 vCPUs (Intel Xeon).", "melt, quench and vibrations of the glass with PET-MAD, 6 runs (120 atoms): 3,242 to 4,259 s each on 4 vCPUs (AMD EPYC).", "r²SCAN relaxation of the glass in our DFT code, 6 runs (120 atoms): 161 to 710 s each on 16 vCPUs (Intel Xeon).", "levels of the glass in our DFT code, once with HSE06 and twice with dielectric-dependent PBE0, 6 runs (120 atoms): 285 to 844 s each on 16 vCPUs (AMD EPYC, Intel Xeon).", "melt and quench of the insulator on the channel with PET-MAD, 10 runs (255 atoms): 648 to 1,406 s each on 16 vCPUs (AMD EPYC, Intel Xeon).", "r²SCAN relaxation of the stack in our DFT code, 10 runs (255 atoms): 219 to 550 s each on 16 vCPUs (AMD EPYC, Intel Xeon)."]}